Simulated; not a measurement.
{"formula": "MgZn7O8", "space_group": "Cm", "property": "Raman spectrum", "method": {"name": "harmonic modes at Γ, from force constants, Born charges and Raman tensors by perturbation theory in r²SCAN, with Placzek's formula for a powder's areas at 532 nm and 300 K, off resonance", "program": "The DFT code, with our own scripts for the modes, their symmetries and their areas", "known_error": "In our tests on 40 insulators, half of 110 measured Raman lines were met within 1.4%, and nine in ten within 7%; the line of largest area was the one that is measured strongest in 8 of 10 crystals (whose spectra we took from memory), and no efficiency was set against a measured one."}, "notes": ["Strongest means of largest area. Widths aren't calculated, and a narrow line may stand taller.", "Only a few kinds of bond are examined in naming a mode's motion, so it may also stretch others.", "The remaining notes are on the crystal's structure and ground state.", "The gap of an oxide of Zn, Cd, In or tetravalent Sn in r²SCAN is often half the real one."], "caution": "Some of these results are doubtful; see the notes after them.", "values": {"lines_allowed_by_symmetry": 45, "strongest_line_cm-1": 97, "strongest_line_percent_of_area": 17, "strongest_line_efficiency_1e-9_per_cm_per_sr": 10, "total_efficiency_1e-9_per_cm_per_sr": 60, "lines": [{"frequency_cm-1": 89, "symmetry": "A″", "area_percent_of_strongest": 25, "kinetic_energy_and_motion": "Zn 85%"}, {"frequency_cm-1": 97, "symmetry": "A′", "area_percent_of_strongest": 100, "kinetic_energy_and_motion": "Zn 84%"}, {"frequency_cm-1": 98, "symmetry": "A″", "area_percent_of_strongest": 79, "kinetic_energy_and_motion": "Zn 82%, O 15%"}, {"frequency_cm-1": 110, "symmetry": "A″", "area_percent_of_strongest": 1, "kinetic_energy_and_motion": "Zn 89%"}, {"frequency_cm-1": 111, "symmetry": "A′", "area_percent_of_strongest": 11, "kinetic_energy_and_motion": "Zn 89%"}, {"frequency_cm-1": 115, "symmetry": "A″", "area_percent_of_strongest": "<1", "kinetic_energy_and_motion": "Zn 88%"}, {"frequency_cm-1": 116, "symmetry": "A′", "area_percent_of_strongest": 7, "kinetic_energy_and_motion": "Zn 86%"}, {"frequency_cm-1": 116, "symmetry": "A″", "area_percent_of_strongest": 1, "kinetic_energy_and_motion": "Zn 89%"}, {"frequency_cm-1": 117, "symmetry": "A′", "area_percent_of_strongest": 8, "kinetic_energy_and_motion": "Zn 86%"}, {"frequency_cm-1": 126, "symmetry": "A″", "area_percent_of_strongest": 2, "kinetic_energy_and_motion": "Zn 85%"}, {"frequency_cm-1": 134, "symmetry": "A′", "area_percent_of_strongest": 9, "kinetic_energy_and_motion": "Zn 76%"}, {"frequency_cm-1": 142, "symmetry": "A′", "area_percent_of_strongest": 27, "kinetic_energy_and_motion": "Zn 67%, Mg 17%, O 17%"}, {"frequency_cm-1": 150, "symmetry": "A″", "area_percent_of_strongest": 11, "kinetic_energy_and_motion": "Zn 71%"}, {"frequency_cm-1": 183, "symmetry": "A′", "area_percent_of_strongest": 9, "kinetic_energy_and_motion": "Zn 82%"}, {"frequency_cm-1": 241, "symmetry": "A′", "area_percent_of_strongest": "<1", "kinetic_energy_and_motion": "Zn 94%"}, {"frequency_cm-1": 259, "symmetry": "A′", "area_percent_of_strongest": 2, "kinetic_energy_and_motion": "Zn 99%"}, {"frequency_cm-1": 261, "symmetry": "A′", "area_percent_of_strongest": 7, "kinetic_energy_and_motion": "Zn 99%"}, {"frequency_cm-1": 265, "symmetry": "A″", "area_percent_of_strongest": 1, "kinetic_energy_and_motion": "Zn 99%"}, {"frequency_cm-1": 315, "symmetry": "A′", "area_percent_of_strongest": 2, "kinetic_energy_and_motion": "Zn 48%, Mg 33%, O 19%"}, {"frequency_cm-1": 322, "symmetry": "A′", "area_percent_of_strongest": 3, "kinetic_energy_and_motion": "Zn 45%, Mg 35%, O 20%"}, {"frequency_cm-1": 329, "symmetry": "A″", "area_percent_of_strongest": 1, "kinetic_energy_and_motion": "Zn 48%, Mg 33%, O 20%"}, {"frequency_cm-1": 382, "symmetry": "A′", "area_percent_of_strongest": 10, "kinetic_energy_and_motion": "O 78%, Zn 17%; stretches Zn–O"}, {"frequency_cm-1": 405, "symmetry": "A″", "area_percent_of_strongest": 3, "kinetic_energy_and_motion": "O 81%, Zn 17%; stretches Zn–O"}, {"frequency_cm-1": 405, "symmetry": "A′", "area_percent_of_strongest": 3, "kinetic_energy_and_motion": "O 81%, Zn 17%; stretches Zn–O"}, {"frequency_cm-1": 428, "symmetry": "A″", "area_percent_of_strongest": 29, "kinetic_energy_and_motion": "O 86%; stretches Zn–O"}, {"frequency_cm-1": 431, "symmetry": "A′", "area_percent_of_strongest": 25, "kinetic_energy_and_motion": "O 88%; stretches Zn–O"}, {"frequency_cm-1": 435, "symmetry": "A′", "area_percent_of_strongest": 22, "kinetic_energy_and_motion": "O 87%; stretches Zn–O"}, {"frequency_cm-1": 442, "symmetry": "A″", "area_percent_of_strongest": 11, "kinetic_energy_and_motion": "O 87%; stretches Zn–O"}, {"frequency_cm-1": 447, "symmetry": "A″", "area_percent_of_strongest": "<1", "kinetic_energy_and_motion": "O 88%; stretches Zn–O"}, {"frequency_cm-1": 448, "symmetry": "A′", "area_percent_of_strongest": 1, "kinetic_energy_and_motion": "O 88%; stretches Zn–O"}, {"frequency_cm-1": 452, "symmetry": "A″", "area_percent_of_strongest": 3, "kinetic_energy_and_motion": "O 88%; stretches Zn–O"}, {"frequency_cm-1": 453, "symmetry": "A′", "area_percent_of_strongest": 5, "kinetic_energy_and_motion": "O 89%; stretches Zn–O"}, {"frequency_cm-1": 454, "symmetry": "A″", "area_percent_of_strongest": 1, "kinetic_energy_and_motion": "O 89%; stretches Zn–O"}, {"frequency_cm-1": 469, "symmetry": "A″", "area_percent_of_strongest": 4, "kinetic_energy_and_motion": "O 89%; stretches Zn–O"}, {"frequency_cm-1": 480, "symmetry": "A′", "area_percent_of_strongest": 5, "kinetic_energy_and_motion": "O 90%; stretches Zn–O"}, {"frequency_cm-1": 511, "symmetry": "A′", "area_percent_of_strongest": 9, "kinetic_energy_and_motion": "O 76%, Mg 22%; stretches Mg–O and Zn–O"}, {"frequency_cm-1": 519, "symmetry": "A′", "area_percent_of_strongest": 10, "kinetic_energy_and_motion": "O 75%, Mg 22%; stretches Mg–O and Zn–O"}, {"frequency_cm-1": 523, "symmetry": "A″", "area_percent_of_strongest": 12, "kinetic_energy_and_motion": "O 70%, Mg 29%; stretches Mg–O and Zn–O"}, {"frequency_cm-1": 539, "symmetry": "A′", "area_percent_of_strongest": 67, "kinetic_energy_and_motion": "O 96%"}, {"frequency_cm-1": 545, "symmetry": "A′", "area_percent_of_strongest": 13, "kinetic_energy_and_motion": "O 94%; stretches Zn–O"}, {"frequency_cm-1": 548, "symmetry": "A′", "area_percent_of_strongest": 11, "kinetic_energy_and_motion": "O 98%; stretches Zn–O"}, {"frequency_cm-1": 549, "symmetry": "A″", "area_percent_of_strongest": 2, "kinetic_energy_and_motion": "O 99%; stretches Zn–O"}, {"frequency_cm-1": 551, "symmetry": "A′", "area_percent_of_strongest": 14, "kinetic_energy_and_motion": "O 94%"}, {"frequency_cm-1": 553, "symmetry": "A′", "area_percent_of_strongest": 5, "kinetic_energy_and_motion": "O 88%"}, {"frequency_cm-1": 554, "symmetry": "A″", "area_percent_of_strongest": 2, "kinetic_energy_and_motion": "O 92%; stretches Zn–O"}], "optical_modes_by_where_symmetry_allows_them": {"Raman and infrared": "26A′ + 19A″"}, "mean_electronic_permittivity": 4.06}, "structure": {"cell": {"a": 10.398, "b": 6.478, "c": 7.649, "beta": 132.82}, "sites": [["Mg", "2a", 0, 0, 0], ["Zn", "2a", 0.0854, 0, 0.6678], ["Zn", "2a", 0.5023, 0, 0.0019], ["Zn", "2a", 0.5832, 0, 0.6656], ["Zn", "4b", 0.2499, 0.2514, 0.4994], ["Zn", "4b", 0.3349, 0.2482, 0.167], ["O", "2a", 0.1894, 0, 0.9999], ["O", "2a", 0.2754, 0, 0.6672], ["O", "2a", 0.6926, 0, 0.0006], ["O", "2a", 0.775, 0, 0.6682], ["O", "4b", 0.0245, 0.2493, 0.166], ["O", "4b", 0.441, 0.2505, 0.5001]], "relaxed_in": "r²SCAN", "starting_structure": "an ordered model of a disordered alloy, made by putting other elements into a structure from the Materials Project or the Crystallography Open Database and relaxing it with the learned potential PET-OMat"}, "ground_state": {"method": "r²SCAN", "program": "dft", "energy_above_hull_meV_per_atom": 12, "magnetic_order": "none"}, "notes_on_the_results": {"notes": ["The line at 98 cm⁻¹ is 79% as strong as the strongest, so the calculation's error could make them change places.", "A spectrum might not resolve the strongest and the line at 98.3 cm⁻¹. As one line, they would have an efficiency of 18.7 × 10⁻⁹ per cm and steradian, but only vibrations that symmetry makes equal count as one line here.", "In the vibration at 97 cm⁻¹, with the largest move of an atom taken as 0.1 Å, the first-order changes of length include −0.01 to +0.02 Å for Zn–O (1.97 to 1.99 Å long).", "With a least direct gap of only 1.54 eV in r²SCAN, the Raman strengths are rough, and in our test a gap of 1.2 eV gave ZnO the wrong strongest line. They grow fast as a gap narrows, so any error in the gap shows in them, and a laser of 2.33 eV that is near the real gap, or above it, gives other strengths, by resonance.", "Polar modes are given at their transverse frequencies, with only the Raman area that is scattered within about 15 cm⁻¹ of those. Their longitudinal and oblique waves scatter at other frequencies, up to 604 cm⁻¹, and are left out of the lines, the total and the shares.", "A separate calculation of its harmonic spectrum, by frozen waves, found no imaginary mode at its own wavevectors."]}, "run_times": {"this_property": ["r²SCAN DFPT Γ-point phonons, permittivity and Born charges with their ground state (16 atoms, 96 k-points, 336-point k-mesh for the density and further k-points of its own for the field's response): 19 min on 4 vCPUs (Intel Xeon Platinum 8488C).", "r²SCAN DFPT Raman tensors and χ⁽²⁾ with their ground state (16 atoms, 4×4×4 k-mesh, 384-point k-mesh for the density and further k-points of its own for the field's response): 12 min on 16 vCPUs (AMD EPYC).", "Together these used 4.6 vCPU-hours."]}}